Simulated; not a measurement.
{"fragment": "SiH2Cl2", "formula": "SiH2Cl2", "covered_by": "Si*, 21 in the cell, or 13.7 a nm²", "face": "NbSi₂(10-12)", "about": "Part of a network of reactions for the thermal atomic layer deposition of NbSi2 on itself. The slab was cut from the crystal at rev-vdW-DF2's lattice (a = 4.810, c = 6.607 Å), and is 7.6 Å thick, with its lowest 52% of atoms held and Si outermost. In rev-vdW-DF2 it had the lowest surface energy, by only 1 to 3%, of 24 endings of 6 low-index faces that aren't polar, each in its smallest cell, at chemical potentials midway between those of the film's equilibria with its two neighbouring solids. In rev-vdW-DF2's tests of this slab with Cl, CO and an adatom, a finer k-mesh than the energies' moved an energy of adsorption by up to 0.006 eV (0.5%), a wider cell (where the site was the same) by 0.01 eV (1.0%), and more held layers by 0.03 eV (2.5%), where the percentages are of those energies' mean size.", "method": "Plane-wave PAW DFT in our DFT code. rev-vdW-DF2 made the structures and vibrations, from starts that learned potentials proposed, and r²SCAN+rVV10, optB88-vdW and RPBE are single points on those structures. optB88-vdW is close kin to rev-vdW-DF2, so their agreement shows little. RPBE has no dispersion, so it binds large fragments too weakly, to the slab and to each other. A star marks what is adsorbed. Energies are electronic, with no zero-point energy unless they say so. PET-MAD ran with D3 dispersion. The slab is Nb27Si60, with its lowest 45 atoms held, in a cell of 1.53 nm² by 27.5 Å, with a dipole correction. Its k-mesh is 2×2 shifted for structures and 3×3 shifted for energies, which are extrapolated from a Gaussian smearing of 0.2 eV. Each energy had a search for lower electronic states. rev-vdW-DF2's also tested for a magnet, and the other methods have spin only where it found one. In a bond or a structure the slab's atoms are marked (s) and the layer's (l), and z is from the slab's highest atom under the layer alone. Atoms count as bonded within 1.22 times the sum of their covalent radii plus 0.1 Å, and hollows of different stacking aren't told apart. Wavenumbers are with the slab held still, so by the reduced mass the stretch of a bond to one of its atoms is too low, by up to about half where that atom is much the lighter. The layer is held still too, so the stretch of a heavy atom's bond to one of its light atoms can be several times too low. The layer serves as the surface. Its atoms stay near their places in the lowest arrangement found in which all touch the slab, and none of the slab's moves by over about 1.8 Å. Each energy is taken against that layer alone. Whatever the equation names is added to the whole layer. Whether such a layer would form, or last at a process's temperature, isn't tested here.", "the_layer_alone_in_rev-vdW-DF2": {"copies_by_their_bonds": {"Si to 1 Nb and 1 Si": 9, "Si to 1 Si": 4, "Si to 2 Nb and 2 Si": 2, "Si to 1 Nb and 3 Si": 2, "Si to 1 Nb and 2 Si": 2, "Si to 2 Nb and 1 Si": 1, "Si to 2 Si": 1}, "contacts_of_bonding_length_between_copies": {"Si–Si": 29}}, "known_errors": ["Against 9 binding energies of H, O and small molecules on Ru, Rh and Ir, derived from measurements, the mean absolute error was 0.33 eV (29% of the mean size) in rev-vdW-DF2, 0.49 (43%) in r²SCAN+rVV10, 0.33 (29%) in optB88-vdW and 0.29 (25%) in RPBE. In rev-vdW-DF2, all of them were too strong. RPBE's error is mostly that of NH₃ and two alkanes, which it binds too weakly or not at all. In rev-vdW-DF2, 7 differences between them of over 0.2 eV (0.61 on average) were 25% off, and 100% had the right sign. So rev-vdW-DF2 missed our pass mark (0.2 eV and 25%, with differences under 50% off and 85% right in sign). Trends between faces are barely tested. No measured case had a halogen, a precursor or a large ligand, or was on Mo or a compound.", "That check is of clean faces. Among spectators only two values were checked, water's binding among O on Ru and CO's barrier to burning among O on Rh (with 0.44 of a layer, against the measured 0.5), and the mean absolute error was 0.18 eV (20% of the mean size) in rev-vdW-DF2, 0.33 (37%) in r²SCAN+rVV10, 0.18 (21%) in optB88-vdW and 0.27 (30%) in RPBE. These are too few for a pass.", "A lower arrangement may exist. A fragment that is no step's reactant has seldom had such a start.", "Of 161 random states and tops on covered faces, a search twice as long from another seed found one lower by over 0.1 eV for 29 (18%), by 1.12 eV at most, and only a higher one for 25. It found one for 1 of the 2 that had none.", "In 14 random cases with no spin in the narrower cells, VASP's r²SCAN+rVV10 gave the saddles' heights over their two ends within 0.008 eV of this program's on average (1.0% of their mean size), and 0.04 eV at worst."], "search": "The learned potential PET-MAD relaxed 112 starts, and then 64 changes to the lowest. The starts brought the free molecule down onto the layer, so a lower form may lie behind a barrier. Another learned potential relaxed the lowest again, with more starts. DFT relaxed 5 of the proposed structures.", "reaction": "SiH2Cl2(g) → SiH2Cl2*", "its_energy_eV": {"covered": {"rev-vdW-DF2": -0.44, "r²SCAN+rVV10": -0.44, "optB88-vdW": -0.54, "RPBE": 0.22, "range": "0.76 eV, 185% of their mean size (0.10 eV without RPBE)", "signs": "differ, but only by RPBE's"}, "clean": {"rev-vdW-DF2": -0.94, "r²SCAN+rVV10": -0.94, "optB88-vdW": -0.79, "RPBE": -0.02}}, "rise_from_the_clean_face_eV": {"rev-vdW-DF2": 0.5, "r²SCAN+rVV10": 0.5, "optB88-vdW": 0.25, "RPBE": 0.24, "range": "0.26 eV, 70% of their mean size (0.25 eV without RPBE)", "signs": "agree"}, "in_rev-vdW-DF2": {"bonded": "no bond to the slab", "bonded_on_the_clean_face": "Si to 2 Nb and 1 Si; H to 1 Nb (×2)", "bonds_to_the_slab_Å": "none, and the nearest contact is 3.21 Å", "own_bonds_Å": {"Cl1–Si2": 2.06, "Si2–H3": 1.48, "Si2–H4": 1.48, "Si2–Cl5": 2.07}, "bader_charge_e": -0.05, "bader_charges_e": {"Cl1": -0.75, "Si2": 2.74, "H3": -0.63, "H4": -0.64, "Cl5": -0.76}, "work_function_eV": {"the_layer_alone": 4.68, "with_it": 4.6}, "wavenumbers_cm-1": "18 25 36 43 50 79 176 489 542 564 677 820 904 2189 2215", "structure_Å": "Cl1 0.00 0.00 5.06; Si2 -1.93 0.62 4.72; H3 -2.55 1.00 6.01; H4 -1.91 1.72 3.72; Cl5 -3.03 -0.95 3.93"}, "notes": ["SiH2Cl2* is bound differently on the clean face (Si to 2 Nb and 1 Si; H to 1 Nb (×2)), so the two faces' values are of unlike states."], "doubts": ["Some of these results are doubtful; see the notes after them."], "notes_on_the_results": {"doubts": ["In rev-vdW-DF2 1 of 3 starts of SiH2Cl2* on the clean face didn't stay as they were. The lowest of those became SiHCl2* + H*, 0.22 eV above the given state, which may be short-lived."]}, "run_times": ["a search for a fragment's layers with the learned potential PET-MAD (120 atoms): 4,608 s on 16 vCPUs (AMD EPYC).", "anneals by molecular dynamics, and relaxations with a learned potential, and not DFT (108 atoms): 109 s on one shared H100.", "relaxations with a learned potential, and not DFT, 2 runs (108 to 113 atoms): 1 to 10 s each on one shared H100.", "rev-vdW-DF2 relaxation of a slab in our DFT code, 9 runs (108 to 113 atoms): 69 to 340 s each on 16 vCPUs (AMD EPYC).", "rev-vdW-DF2 single point on a slab in our DFT code, with a search for lower electronic states, 4 runs (108 to 113 atoms): 25 to 1,038 s each on 16 vCPUs (AMD EPYC, Intel Xeon).", "a search for a fragment's poses with the learned potential PET-MAD (113 atoms): 580 s on 16 vCPUs (AMD EPYC).", "r²SCAN+rVV10 single point on a slab in our DFT code, with a search for lower electronic states, 2 runs (108 to 113 atoms): 303 to 526 s each on 16 vCPUs (Intel Xeon).", "optB88-vdW single point on a slab in our DFT code, with a search for lower electronic states, 2 runs (108 to 113 atoms): 65 to 140 s each on 16 vCPUs (AMD EPYC, Intel Xeon).", "RPBE single point on a slab in our DFT code, with a search for lower electronic states, 2 runs (108 to 113 atoms): 109 to 215 s each on 16 vCPUs (Intel Xeon).", "rev-vdW-DF2 force constants of an adsorbate by finite differences in our DFT code (113 atoms): 483 s on 16 vCPUs (AMD EPYC)."]}